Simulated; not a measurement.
{"conductor": "Mo (bcc)", "grain_boundary": "asymmetric 52.2° boundary (3 -4 0)/(2 -11 10) (Σ75)", "guest": "O", "series": ["One O atom in each repeat of the asymmetric 52.2° boundary (3 -4 0)/(2 -11 10) (Σ75) of Mo (bcc)"], "method_of_the_energies": "Plane-wave PAW DFT in our DFT code, at 0 K, without vibrations or spin–orbit coupling. The periodic cell has 296 atoms, and two boundaries about 16 Å apart, which an inversion makes alike. r²SCAN relaxed its atoms (to 0.015 eV/Å, on a coarser mesh, and without the program's test for saddles) and its third vector. The energies are single points on a mesh of 14 k-points in the whole zone, in a single layer along the normal, with a Gaussian smearing of 0.15 eV extrapolated to none, and with the search for lower electronic states on. Those in PBEsol and RPBE are on r²SCAN's structures, scaled evenly to each method's own bulk volume. The plane waves fade out smoothly around 540 eV in r²SCAN, 510 eV in PBEsol and 510 eV in RPBE. The segregation energy is the cost of moving the guest to the boundary from the perfect crystal, so a negative one favours the boundary. In the perfect crystal the guest has the lowest of 3 forms that r²SCAN relaxed, in holes that a learned potential proposed or in an atom's place. That cell is fixed, and has 144 sites and 64 k-points. Any of the host's atoms that are gained or lost count at the bulk's energy. The clean boundary has the same cutoffs and k-points.", "method_of_the_resistance": "Landauer transmission at zero bias between two semi-infinite perfect crystals, from plane-wave PAW DFT in our DFT code, in r²SCAN, PBEsol and LAK (the meta-GGA of Lebeda, Aschebrock and Kümmel), all on one structure. The junction's potential comes from a slab of 437 atoms, with about 15 Å or more of each crystal, k-points that span 38 Å or more, a Gaussian smearing of 0.1 eV and no search for lower electronic states. Each crystal's potential comes from a bulk run of its own. The plane waves fade out smoothly around 540 eV in r²SCAN, 510 eV in PBEsol and 570 eV in LAK. The conductance per area, G, is averaged over the electrons' energies at 300 K, with the atoms at rest, and is summed over 32 inequivalent k-points in r²SCAN, on a fixed mesh of 10×6. With G₁ and G₂ the perfect crystals' ballistic conductances, the specific resistance is 1/G − (1/G₁ + 1/G₂)/2, a formula that takes the arriving electrons' directions to be randomised. 1 fΩ m² is 10⁻¹⁵ Ω m². The junction is one boundary of the periodic cell, cut midway to the next on each side, and not relaxed again. The program's second, refined self-consistent run was left out.", "structure_found_by": "The clean boundary is the lowest that r²SCAN relaxed after a search on learned potentials. The learned potential PET-MAD relaxed one O atom in each of 250 of the boundary's holes, which gave 142 unlike sites that lie within 4 Å of its plane and beside a disturbed atom. This series takes that potential's three lowest, and others spread evenly over its ranks. This one was number 88 from the lowest, and r²SCAN relaxed it, with no annealing. The guests repeat with the cell.", "tests": "For three lone O and C atoms at such boundaries in Ru and Cu, finer meshes at the boundary changed the segregation energy by at most 0.025 eV (2.5%). A finer sum over k-points, with 15 Å of each crystal in place of 11, changed the added resistance by at most 3% of itself. Thicker grains weren't tested with a guest. Without one, grains about 1.7 times as thick changed the resistance by 7% in MoSi2, by 4% in Cu and by under 2% in seven other conductors. On 15 ordered grain boundaries in 11 conductors, 25 Å of each crystal in the slab changed the resistance by at most 0.5%. As a second code, SIESTA with TBtrans repeated 21 of our smaller general boundaries and faults in PBEsol, on the same structures and by the same formula. Of those, 9 had guests, and all were drawn at random. Our DFT code's whole resistance differed from SIESTA's by a median 0.9%, and by at most 19%.", "lab_check": "We found no usable measurement of what a known amount of an impurity adds to a boundary's resistance. On elemental metals' clean boundaries this method missed its lab check, as in earlier studies, since real polycrystals resisted up to several times as much. These energies haven't been compared with measurements.", "geometry": {"chosen": "At random, from the boundaries with unlike planes on the two sides that fit a small periodic cell, are turned by over 15° and lie over 10° from a symmetric one, leaving out those near Σ3 to Σ11. It stands for a general boundary, but isn't a draw from a real film's.", "lower grain": {"plane": "(3 -4 0)", "along_x": "[0 0 -1]"}, "upper grain": {"plane": "(2 -11 10)", "along_x": "[-1 -2 -2]"}, "disorientation_deg": 52.2, "that_smallest_equivalent_rotation's_axis_from_the_boundary's_normal_deg": 90, "sigma": 75, "largest_strain_of_either_grain_in_the_plane_percent": 0.0, "r²SCAN_lattice_constants_A": [3.151, 3.151, 3.151]}, "guests_per_nm2": 0.67, "segregation_energy_eV": {"r²SCAN": -0.99, "PBEsol": -0.93, "RPBE": -0.93}, "resistance": {"r²SCAN": {"specific_resistance_fOhm_m2": 0.986, "conductance_per_fOhm_m2": 0.5449, "perfect_crystal's_ballistic_conductance_per_fOhm_m2": {"lower grain": 1.19, "upper grain": 1.17}, "percent_of_channels_reflected": {"lower grain": 54.1, "upper grain": 53.4}, "percent_that_must_reflect_for_want_of_a_channel_at_the_same_wavevector_of_this_cell": {"lower grain": 6.0, "upper grain": 4.0}, "change_in_the_resistance_on_every_other_k_point_percent": -0.4}, "PBEsol": {"specific_resistance_fOhm_m2": 0.944, "conductance_per_fOhm_m2": 0.5662, "perfect_crystal's_ballistic_conductance_per_fOhm_m2": {"lower grain": 1.22, "upper grain": 1.21}, "percent_of_channels_reflected": {"lower grain": 53.8, "upper grain": 53.1}, "percent_that_must_reflect_for_want_of_a_channel_at_the_same_wavevector_of_this_cell": {"lower grain": 5.0, "upper grain": 4.0}, "change_in_the_resistance_on_every_other_k_point_percent": -0.2}, "LAK": {"specific_resistance_fOhm_m2": 1.04, "conductance_per_fOhm_m2": 0.5203, "perfect_crystal's_ballistic_conductance_per_fOhm_m2": {"lower grain": 1.15, "upper grain": 1.13}, "percent_of_channels_reflected": {"lower grain": 54.6, "upper grain": 53.9}, "percent_that_must_reflect_for_want_of_a_channel_at_the_same_wavevector_of_this_cell": {"lower grain": 6.0, "upper grain": 4.0}, "change_in_the_resistance_on_every_other_k_point_percent": -0.2}}, "its_range_across_methods_as_percent_of_their_mean": 9.9, "resistivity_that_one_such_boundary_across_a_line_every_10_nm_would_add_uOhm_cm": {"r²SCAN": 9.86, "PBEsol": 9.44, "LAK": 10.4}, "the_clean_boundary": {"r²SCAN_energy_J_m2": 2.03, "specific_resistance_fOhm_m2": {"r²SCAN": 0.945, "PBEsol": 0.906, "LAK": 0.999}}, "added_resistance": {"fOhm_m2": {"r²SCAN": 0.041, "PBEsol": 0.038, "LAK": 0.043}, "as_percent_of_the_clean": {"r²SCAN": 4.4, "PBEsol": 4.2, "LAK": 4.3}, "agreement": "Every method has the resistance rise.", "fOhm_m2_on_every_other_k_point": {"r²SCAN": 0.04, "PBEsol": 0.036, "LAK": 0.043}}, "the_boundary": {"about": "In r²SCAN, against the perfect crystal with as many atoms. An atom is disturbed if its dozen or so nearest neighbours lie, as a root mean square, over 0.27 Å from their places on either side. Those counts, the distances and the holes are of the host's atoms alone. A guest's neighbours reach to 1.25 times its shortest bond to another element, allowing for the atoms' sizes.", "guests": [{"height_over_the_boundary's_plane_A": -0.1, "neighbours_A": [["Mo", 1.96], ["Mo", 1.99], ["Mo", 2.04], ["Mo", 2.19], ["Mo", 2.39]], "Voronoi_volume_A3": 10.7, "Bader_charge_e": -1.25}], "the_guest_in_the_bulk": {"sort": "an added atom", "neighbours_A": [["Mo", 1.94], ["Mo", 1.94], ["Mo", 2.12], ["Mo", 2.2], ["Mo", 2.28], ["Mo", 2.42]], "Voronoi_volume_A3": 9.8, "Bader_charge_e": -1.28}, "farthest_that_a_host_atom_moved_A": 0.34, "with_the_guests": {"repeat's_area_A2": 148.9, "excess_volume_A3_per_A2": 0.26, "disturbed_atoms_per_nm2": 30.9, "thickness_of_their_layer_A": 5.4, "change_in_pairs_within_3.8_A_per_nm2": {"Mo–Mo": -8.1}, "shortest_distances_A": {"Mo–Mo": {"here": 2.4, "in_the_bulk": 2.73}}, "roomiest_hole's_distance_to_its_atoms_A": {"here": 2.23, "in_the_bulk": 1.76}}, "clean": {"repeat's_area_A2": 148.9, "excess_volume_A3_per_A2": 0.23, "disturbed_atoms_per_nm2": 31.6, "thickness_of_their_layer_A": 5.2, "change_in_pairs_within_3.8_A_per_nm2": {"Mo–Mo": -7.4}, "shortest_distances_A": {"Mo–Mo": {"here": 2.39, "in_the_bulk": 2.73}}, "roomiest_hole's_distance_to_its_atoms_A": {"here": 2.23, "in_the_bulk": 1.76}}}, "structure": {"repeat_in_the_plane_A": [[9.4523, 0.0, 0.0], [-3.1508, 15.7539, 0.0]], "lower_crystal": {"fills_the_heights_below_A": -0.158, "vectors_A": [[-3.1508, 0.0, 0.0], [0.0, -15.7539, 0.0], [1.5754, -2.2055, 0.3151]], "atoms_A": [["Mo", 4.726, 7.877, 0.0]]}, "atoms_between_A": [["Mo", 4.727, 7.877, 0.0], ["Mo", 1.575, 7.877, 0.0], ["Mo", -1.575, 7.877, 0.0], ["Mo", 6.33, 5.675, 0.3], ["Mo", 3.182, 5.678, 0.3], ["Mo", 0.032, 5.679, 0.305], ["Mo", 1.619, 3.473, 0.599], ["Mo", 4.769, 3.475, 0.604], ["Mo", 7.919, 3.473, 0.605], ["Mo", 6.312, 1.254, 0.919], ["Mo", 3.171, 1.257, 0.92], ["Mo", 0.02, 1.257, 0.921], ["Mo", -1.596, 14.803, 1.273], ["Mo", 4.697, 14.804, 1.274], ["Mo", 1.55, 14.805, 1.288], ["Mo", 6.252, 12.612, 1.593], ["Mo", -0.044, 12.621, 1.599], ["Mo", 3.1, 12.609, 1.612], ["Mo", -1.623, 10.397, 1.898], ["Mo", 4.679, 10.402, 1.91], ["Mo", 1.533, 10.4, 1.917], ["Mo", 0.003, 8.181, 2.209], ["Mo", 6.286, 8.173, 2.218], ["Mo", 3.152, 8.178, 2.226], ["Mo", 7.915, 5.987, 2.525], ["Mo", 1.615, 5.979, 2.529], ["Mo", 4.764, 5.99, 2.544], ["Mo", 0.062, 3.801, 2.787], ["Mo", 3.226, 3.811, 2.795], ["Mo", 6.36, 3.82, 2.794], ["Mo", 7.93, 1.552, 3.063], ["Mo", 1.622, 1.56, 3.068], ["Mo", 4.77, 1.563, 3.075], ["Mo", 6.24, 15.097, 3.493], ["Mo", -0.052, 15.101, 3.53], ["Mo", 3.078, 15.11, 3.541], ["Mo", -1.667, 12.937, 3.801], ["Mo", 4.631, 12.965, 3.821], ["Mo", 1.479, 12.981, 3.853], ["Mo", -0.083, 10.758, 4.054], ["Mo", 6.206, 10.746, 4.071], ["Mo", 3.066, 10.711, 4.103], ["Mo", -1.607, 8.474, 4.354], ["Mo", 1.611, 8.444, 4.414], ["Mo", 4.7, 8.485, 4.429], ["Mo", 3.241, 6.271, 4.805], ["Mo", 0.08, 6.253, 4.815], ["Mo", 6.392, 6.247, 4.821], ["Mo", 1.703, 4.085, 4.988], ["Mo", 8.026, 4.101, 4.997], ["Mo", 4.87, 4.105, 5.016], ["Mo", 6.463, 1.875, 5.088], ["Mo", 3.29, 1.88, 5.141], ["Mo", 0.143, 1.879, 5.143], ["Mo", -1.769, 15.39, 5.732], ["Mo", 4.452, 15.335, 5.913], ["Mo", 6.077, 13.298, 6.108], ["Mo", 2.886, 13.212, 6.137], ["Mo", -0.261, 13.212, 6.168], ["Mo", 1.401, 11.009, 6.209], ["Mo", 4.543, 11.086, 6.216], ["Mo", -1.795, 11.073, 6.225], ["Mo", 1.276, 15.393, 6.298], ["Mo", -0.081, 8.836, 6.323], ["Mo", 6.255, 8.753, 6.481], ["Mo", 3.193, 8.727, 6.68], ["Mo", 4.961, 6.669, 7.139], ["Mo", 3.156, 4.285, 7.169], ["Mo", 8.263, 1.793, 7.21], ["Mo", 5.283, 1.935, 7.217], ["Mo", 2.007, 1.829, 7.241], ["Mo", 1.721, 6.381, 7.248], ["Mo", 0.227, 4.089, 7.296], ["Mo", -1.262, 6.734, 7.314], ["O", 5.077, 3.958, 7.39], ["Mo", 6.979, 4.549, 7.415], ["Mo", 1.109, 8.858, 8.409], ["Mo", -1.571, 9.524, 8.449], ["Mo", 2.68, 11.084, 8.467], ["Mo", 5.254, 10.213, 8.48], ["Mo", 4.24, 13.243, 8.515], ["Mo", -0.004, 11.731, 8.52], ["Mo", 6.83, 12.444, 8.526], ["Mo", -1.091, 14.727, 8.625], ["Mo", 1.526, 13.939, 8.629], ["Mo", 5.739, 15.423, 8.777], ["Mo", 6.221, 0.324, 8.997], ["Mo", 3.54, 1.088, 9.217], ["Mo", 0.787, 1.951, 9.419], ["Mo", 7.647, 2.719, 9.463], ["Mo", 5.027, 3.444, 9.52], ["Mo", 2.341, 4.161, 9.603], ["Mo", -0.253, 4.949, 9.683], ["Mo", 3.983, 6.346, 9.743], ["Mo", 6.588, 5.688, 9.769], ["Mo", 1.427, 7.022, 10.119], ["Mo", -1.159, 7.778, 10.221], ["Mo", 5.664, 8.468, 10.254], ["Mo", 3.108, 9.254, 10.426], ["Mo", 0.478, 10.055, 10.605], ["Mo", -2.148, 10.766, 10.66], ["Mo", 4.685, 11.492, 10.699], ["Mo", 2.057, 12.248, 10.781], ["Mo", -0.593, 12.982, 10.83], ["Mo", 6.24, 13.708, 10.892], ["Mo", 3.61, 14.419, 11.01], ["Mo", 0.95, 15.138, 11.125], ["Mo", 1.452, 0.118, 11.256], ["Mo", 8.251, 0.844, 11.368], ["Mo", 5.622, 1.593, 11.47], ["Mo", 2.989, 2.327, 11.598], ["Mo", 0.341, 3.075, 11.729], ["Mo", 7.166, 3.812, 11.806], ["Mo", 4.542, 4.549, 11.871], ["Mo", 1.93, 5.272, 12.018], ["Mo", -0.699, 6.006, 12.148], ["Mo", 6.142, 6.739, 12.232], ["Mo", 3.55, 7.476, 12.337], ["Mo", 0.935, 8.219, 12.498], ["Mo", -1.693, 8.962, 12.595], ["Mo", 5.164, 9.696, 12.689], ["Mo", 2.565, 10.443, 12.793], ["Mo", -0.076, 11.195, 12.903], ["Mo", 6.745, 11.934, 12.982], ["Mo", 4.126, 12.66, 13.064], ["Mo", 1.488, 13.384, 13.166], ["Mo", -1.149, 14.123, 13.262], ["Mo", 5.667, 14.847, 13.364], ["Mo", 3.027, 15.574, 13.467], ["Mo", 3.548, 0.555, 13.578], ["Mo", 0.904, 1.282, 13.687], ["Mo", 7.717, 2.016, 13.797], ["Mo", 5.092, 2.753, 13.899], ["Mo", 2.473, 3.489, 14.004], ["Mo", -0.162, 4.224, 14.117], ["Mo", 6.661, 4.958, 14.217], ["Mo", 4.054, 5.696, 14.324], ["Mo", 1.442, 6.434, 14.445], ["Mo", -1.183, 7.171, 14.555], ["Mo", 5.654, 7.91, 14.66], ["Mo", 3.05, 8.652, 14.77], ["Mo", 0.429, 9.395, 14.882], ["Mo", 7.252, 10.132, 14.987], ["Mo", 4.636, 10.868, 15.092], ["Mo", 2.017, 11.608, 15.192], ["Mo", -0.617, 12.341, 15.293], ["Mo", 6.205, 13.074, 15.393], ["Mo", 3.574, 13.804, 15.494], ["Mo", 0.94, 14.533, 15.595], ["Mo", -1.697, 15.263, 15.701]], "upper_crystal": {"fills_the_heights_above_A": 15.753, "vectors_A": [[-9.4523, 0.0, 0.0], [3.1508, -15.7539, 0.0], [-2.6256, 0.7352, 0.105]], "atoms_A": [["Mo", 1.454, -0.491, 15.701]]}}, "run_times": ["relaxations of the guest in the boundary's holes, on the learned potential PET-MAD (296 atoms): 1,130 s on 32 vCPUs (AMD EPYC).", "r²SCAN relaxation of the boundary with its guest, in our DFT code (296 atoms): 26 s on one H200.", "r²SCAN single points of the grains' perfect crystals, in our DFT code, 2 runs (1 atoms): 7 to 11 s each on one H200.", "r²SCAN relaxation of the clean boundary, in our DFT code (294 atoms): 13 s on one H200.", "relaxations of the guest in the perfect crystal's holes, on the learned potential PET-MAD (145 atoms): 72 s on 32 vCPUs (AMD EPYC).", "r²SCAN relaxation of the guest in the perfect crystal, in our DFT code, 3 runs (144 to 145 atoms): 22 to 33 s each on one H200.", "r²SCAN single point of the perfect supercell, in our DFT code, 2 runs (144 atoms): 8 to 79 s each on one H200.", "r²SCAN single point of the guest in the perfect crystal, in our DFT code (145 atoms): 90 s on one H200.", "PBEsol relaxation of the bulk, in our DFT code (1 atoms): 7 s on 16 vCPUs (AMD EPYC).", "PBEsol single point of the guest in the perfect crystal, in our DFT code (145 atoms): 57 s on one H200.", "PBEsol single point of the perfect supercell, in our DFT code (144 atoms): 38 s on one H200.", "RPBE relaxation of the bulk, in our DFT code (1 atoms): 9 s on 16 vCPUs (AMD EPYC).", "RPBE single point of the guest in the perfect crystal, in our DFT code (145 atoms): 58 s on one H200.", "RPBE single point of the perfect supercell, in our DFT code (144 atoms): 38 s on one H200.", "r²SCAN single point of the bicrystal with its guests, in our DFT code (296 atoms): 164 s on one H200.", "PBEsol single point of the bicrystal with its guests, in our DFT code (296 atoms): 87 s on one H200.", "PBEsol single points of the grains' perfect crystals, in our DFT code (1 atoms): 12 s on one H200.", "RPBE single point of the bicrystal with its guests, in our DFT code (296 atoms): 88 s on one H200.", "RPBE single points of the grains' perfect crystals, in our DFT code (1 atoms): 12 s on one H200.", "r²SCAN single point of the bicrystal, in our DFT code (294 atoms): 154 s on one H200.", "PBEsol single point of the bicrystal, in our DFT code (294 atoms): 83 s on one H200.", "RPBE single point of the bicrystal, in our DFT code (294 atoms): 97 s on one H100.", "r²SCAN transmission in our DFT code, 2 runs (436 to 437 atoms): 509 to 521 s each on one H200.", "PBEsol transmission in our DFT code, 2 runs (436 to 437 atoms): 451 to 468 s each on one H200.", "LAK transmission in our DFT code, 2 runs (436 to 437 atoms): 571 to 591 s each on one H200.", "r²SCAN relaxation of the boundary with its guests taken out again, in our DFT code (294 atoms): 25 s on one H200."]}